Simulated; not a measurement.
{"material": "amorphous SiO₂/largely crystalline HfO₂ with an oxide layer of 75% Sc and 25% Zr", "family": "dipole layers between amorphous silica and largely crystalline hafnia", "design": {"dopant": "Sc", "codopant": "Zr", "share": 25}, "added_cations_1e14_per_cm2": {"Sc": 5.44, "Zr": 1.81}, "method": "Learned potentials made this structure. NEP89 quenched the two films, and PET-MAD relaxed them, and then, with every mass set to 25 u, melted the middle of the stack at 5000 K, held it at 3200 K for 4.5 ps, cooled it to 1400 K in 9 ps and then to 100 K, and relaxed it. r²SCAN at 500 eV (PAW, Γ point, dipole correction) then relaxed it for up to 12 steps, towards 0.12 eV/Å. Atoms tagged 0 stayed where the potentials put them, and those tagged 2 moved as one body. The undoped stacks' and crystalline oxides' values were calculated beforehand in the DFT code, with the same PAW files. A threshold shift is the vacuum step of a blank, which is the same stack with a layer of HfO₂, less this stack's.", "check_against_measurements": "This method missed its check: for six elements, differences between mean shifts were 0.32 V off, where 0.25 was allowed and predicting no change gives 0.44. That supports a large change's direction, and not its size. The other quantities are unchecked. Measured with Sc alone, in other stacks: −0.05 V for a whole film of its oxide, with fixed charge taken out (Adachi et al., ECS Transactions 11(4), 157, 2007). No measured shift was compared for Zr.", "limits": "There is no silicon channel, gate metal or fixed charge, and the layer was put at the interface by hand. The potentials have no explicit long-range electrostatics. PET-MAD's energies favour large dipoles more than r²SCAN's do, so it probably exaggerates differences between layers. The slab's free faces can set its gap. The melt's height is fixed by an assumed volume for each oxide, which the added thickness mostly repeats.", "note": "This is one small glass. Its step scatters from glass to glass by 0.6 to 1.2 V, depending on the layer, so only the mean of many is a prediction. A state's shares are as the DFT code divides it among the atoms, and another division would give other shares.", "zero_of_the_shifts": "The blank only adds HfO₂ to HfO₂, which should shift nothing, yet its vacuum step lies 0.26 ± 0.05 V from that of the stack with no layer, for an unknown cause. So the zero of these shifts is unsure by about that much, and those from the blank were mostly more negative than the measured ones. This layer's mean shift is negative from the blank and positive from the stack with no layer, so the calculation doesn't show which way it moves a threshold.", "threshold_shift_of_all_cells_V": {"mean": -0.124, "standard_error": 0.065, "cells": 127, "mean_from_the_stack_with_no_layer": 0.14}, "r2SCAN": {"vacuum_step_hafnia_less_silica_eV": -1.483, "slab_gap_eV": 4.006, "highest_filled_state_shares": {"O": 0.95, "Si": 0.03, "Hf": 0.01, "Sc": 0.02, "Zr": 0.0}, "lowest_empty_state_shares": {"O": 0.28, "Si": 0.0, "Hf": 0.23, "Sc": 0.49, "Zr": 0.0}, "threshold_shift_V": 0.118, "largest_force_left_eV_per_angstrom": 0.077, "dopants": {"Sc": {"effective_coordination_number": 4.97, "oxygen_bond_angstrom": 2.088, "share_of_its_oxygens_on_Si": 0.38, "share_of_its_oxygens_on_Hf": 0.77}, "Zr": {"effective_coordination_number": 4.87, "oxygen_bond_angstrom": 2.04, "share_of_its_oxygens_on_Si": 0.3, "share_of_its_oxygens_on_Hf": 0.6}}, "Si_O_Si_bridges": 41, "oxygens_on_one_Si": 15, "O_O_bonds": 0}, "structure_from_the_learned_potentials": {"cell_angstrom": [10.5, 10.5, 29.0], "elements": "O O O O O Si Si O Si Si Si Si O O O O O O Si O O O Si O Si Si O Si Si O O O O O O Si O O O O Si O O O O Si Si Si O O O Si Si Si O O O O O O O Si O O O Si O O Si Si O O Hf O O O Hf Hf O O O O Hf O O Hf O O Hf O Hf O O O Hf O O O O O Hf Hf O O O O O O O Hf O O O O O O O Hf Hf Hf Hf O O O O O Hf O O Hf Hf O O Hf Hf O O Hf Hf O Hf Hf O O Sc O O O O O O O O Sc O Sc Sc Sc Sc Zr Zr O O O O", "tags": "000111011101001011000011101100111010001100010100101011000010011110001111122112112121112111222211122221122222211211121122211122222212112112111221111111111111111111111", "positions_angstrom": [[0.65, 7.372, 8.718], [7.923, 1.244, 8.947], [8.606, 9.774, 5.934], [3.909, 5.481, 13.438], [3.304, 9.15, 9.676], [7.278, 7.116, 10.064], [7.054, 9.508, 6.377], [5.955, 8.095, 10.024], [8.149, 2.832, 9.305], [1.616, 5.588, 16.197], [3.577, 5.791, 7.309], [6.668, 0.784, 14.315], [9.646, 9.429, 8.242], [1.666, 3.479, 5.382], [8.812, 7.772, 10.232], [0.365, 2.667, 7.48], [0.182, 4.356, 12.442], [3.883, 6.865, 10.803], [6.63, 6.561, 7.112], [2.725, 1.775, 7.004], [2.504, 6.864, 6.71], [7.392, 6.573, 8.557], [3.817, 4.112, 12.565], [1.378, 6.299, 11.03], [6.784, 4.27, 11.496], [6.426, 0.661, 8.684], [5.824, 0.38, 10.171], [9.582, 3.296, 11.899], [10.016, 9.482, 6.674], [9.395, 3.806, 5.609], [9.449, 3.008, 10.282], [7.004, 5.889, 11.121], [7.151, 2.054, 15.169], [0.58, 0.2, 6.491], [5.425, 3.867, 12.277], [1.262, 1.297, 7.493], [8.175, 3.65, 7.922], [7.003, 2.709, 5.683], [6.854, 3.426, 10.103], [3.186, 4.374, 11.091], [0.353, 3.848, 6.334], [1.536, 0.612, 8.922], [5.041, 6.431, 7.401], [2.821, 3.124, 13.388], [3.737, 4.37, 6.563], [4.43, 8.336, 10.562], [5.783, 1.675, 5.992], [3.136, 2.977, 5.998], [8.082, 3.776, 12.354], [4.432, 2.27, 5.265], [6.244, 0.962, 12.719], [7.929, 3.869, 6.336], [2.737, 5.76, 10.368], [2.004, 10.082, 10.077], [6.676, 9.743, 7.95], [6.801, 7.912, 6.207], [5.627, 1.62, 7.627], [6.175, 0.134, 5.55], [1.958, 3.961, 16.465], [0.434, 5.36, 6.95], [0.163, 8.031, 6.257], [10.102, 8.404, 9.427], [0.576, 9.265, 10.43], [9.211, 6.507, 13.586], [1.786, 6.309, 17.878], [0.928, 6.899, 7.163], [2.892, 5.455, 8.74], [7.207, 5.324, 6.225], [6.115, 10.249, 11.657], [3.404, 6.729, 14.273], [2.388, 7.752, 13.54], [4.741, 7.69, 14.481], [0.898, 3.328, 14.155], [1.55, 0.17, 21.722], [10.294, 8.276, 23.732], [6.797, 6.781, 20.096], [5.936, 6.99, 15.941], [3.297, 1.587, 22.205], [5.21, 0.164, 14.863], [3.098, 9.486, 16.065], [6.799, 0.217, 23.677], [10.218, 1.985, 12.686], [10.295, 6.836, 22.208], [6.119, 8.863, 16.946], [7.894, 10.234, 14.414], [8.483, 5.085, 19.118], [5.046, 7.95, 21.918], [8.932, 3.942, 17.626], [1.576, 0.14, 19.579], [9.517, 3.952, 14.921], [5.047, 9.423, 23.307], [8.558, 5.422, 21.723], [3.296, 0.218, 23.678], [8.543, 7.948, 21.921], [2.688, 2.764, 18.012], [3.14, 1.434, 20.053], [6.699, 4.29, 19.299], [6.793, 8.276, 23.735], [5.046, 2.702, 21.915], [6.798, 5.466, 23.677], [5.047, 4.173, 23.306], [1.667, 5.251, 19.639], [7.672, 7.609, 15.222], [10.299, 5.467, 23.682], [3.297, 5.468, 23.68], [3.297, 8.278, 23.733], [8.558, 0.17, 21.723], [1.549, 5.42, 21.723], [10.299, 0.216, 23.68], [10.356, 7.716, 17.933], [10.326, 0.981, 20.038], [8.547, 2.699, 21.92], [5.185, 6.757, 17.982], [0.037, 8.978, 16.494], [8.935, 8.914, 18.925], [1.546, 7.948, 21.922], [1.721, 0.971, 17.744], [4.691, 10.31, 16.828], [3.295, 6.838, 22.207], [6.794, 6.837, 22.208], [1.547, 9.423, 23.308], [3.982, 9.618, 18.72], [4.512, 1.597, 17.728], [3.314, 6.677, 20.065], [5.051, 0.174, 21.722], [10.298, 3.026, 23.73], [8.547, 9.422, 23.307], [6.795, 3.027, 23.731], [1.549, 2.699, 21.918], [1.549, 4.172, 23.307], [8.387, 0.418, 19.488], [3.299, 3.026, 23.732], [8.568, 1.057, 17.67], [5.165, 5.417, 19.574], [6.796, 1.589, 22.207], [8.352, 6.64, 17.792], [0.026, 6.2, 16.393], [8.55, 4.172, 23.307], [7.057, 8.133, 18.639], [6.864, 1.632, 20.135], [8.746, 5.726, 15.407], [10.298, 1.586, 22.206], [5.048, 5.423, 21.721], [3.608, 4.266, 19.044], [0.62, 0.118, 12.567], [1.337, 5.362, 14.489], [0.174, 1.763, 15.481], [2.26, 0.283, 11.48], [3.074, 6.417, 15.861], [6.579, 9.816, 19.46], [10.297, 6.166, 19.764], [1.852, 0.114, 14.102], [10.284, 8.858, 13.039], [3.496, 9.55, 13.929], [1.163, 3.48, 19.106], [5.092, 0.735, 19.676], [0.622, 6.546, 12.844], [3.216, 7.82, 18.378], [1.136, 10.494, 16.007], [8.422, 8.527, 13.51], [8.846, 2.405, 16.242], [7.329, 9.223, 11.94], [4.712, 9.314, 11.917], [6.806, 5.265, 15.742], [1.386, 8.723, 18.976]]}, "structure_after_r2SCAN": {"cell_angstrom": [10.5, 10.5, 29.0], "elements": "O O O O O Si Si O Si Si Si Si O O O O O O Si O O O Si O Si Si O Si Si O O O O O O Si O O O O Si O O O O Si Si Si O O O Si Si Si O O O O O O O Si O O O Si O O Si Si O O Hf O O O Hf Hf O O O O Hf O O Hf O O Hf O Hf O O O Hf O O O O O Hf Hf O O O O O O O Hf O O O O O O O Hf Hf Hf Hf O O O O O Hf O O Hf Hf O O Hf Hf O O Hf Hf O Hf Hf O O Sc O O O O O O O O Sc O Sc Sc Sc Sc Zr Zr O O O O", "tags": "000111011101001011000011101100111010001100010100101011000010011110001111122112112121112111222211122221122222211211121122211122222212112112111221111111111111111111111", "positions_angstrom": [[0.65, 7.372, 8.718], [7.923, 1.244, 8.947], [8.606, 9.774, 5.934], [3.903, 5.656, 13.338], [3.329, 9.155, 9.617], [7.289, 7.135, 10.053], [7.054, 9.508, 6.377], [5.985, 8.13, 10.006], [8.121, 2.843, 9.304], [1.63, 5.832, 16.057], [3.577, 5.791, 7.309], [6.616, 0.979, 14.2], [9.646, 9.429, 8.242], [1.666, 3.479, 5.382], [8.828, 7.779, 10.233], [0.365, 2.667, 7.48], [0.133, 4.512, 12.373], [3.914, 6.892, 10.762], [6.63, 6.561, 7.112], [2.725, 1.775, 7.004], [2.504, 6.864, 6.71], [7.392, 6.573, 8.557], [3.807, 4.231, 12.557], [1.398, 6.399, 10.997], [6.761, 4.309, 11.478], [6.426, 0.661, 8.684], [5.77, 0.412, 10.129], [9.564, 3.412, 11.858], [10.016, 9.482, 6.674], [9.395, 3.806, 5.609], [9.428, 3.069, 10.256], [6.995, 5.917, 11.104], [7.097, 2.273, 15.019], [0.58, 0.2, 6.491], [5.407, 3.95, 12.282], [1.262, 1.297, 7.493], [8.175, 3.65, 7.922], [7.003, 2.709, 5.683], [6.822, 3.436, 10.098], [3.161, 4.425, 11.083], [0.353, 3.848, 6.334], [1.536, 0.612, 8.922], [5.041, 6.431, 7.401], [2.815, 3.276, 13.416], [3.737, 4.37, 6.563], [4.458, 8.364, 10.525], [5.783, 1.675, 5.992], [3.136, 2.977, 5.998], [8.059, 3.829, 12.331], [4.432, 2.27, 5.265], [6.257, 1.096, 12.587], [7.929, 3.869, 6.336], [2.737, 5.809, 10.352], [2.037, 10.067, 10.056], [6.676, 9.743, 7.95], [6.801, 7.912, 6.207], [5.627, 1.62, 7.627], [6.175, 0.134, 5.55], [1.964, 4.202, 16.32], [0.434, 5.36, 6.95], [0.163, 8.031, 6.257], [10.113, 8.41, 9.422], [0.597, 9.278, 10.412], [9.178, 6.702, 13.604], [1.828, 6.544, 17.721], [0.928, 6.899, 7.163], [2.892, 5.455, 8.74], [7.207, 5.324, 6.225], [6.11, 10.318, 11.609], [3.381, 6.947, 14.094], [2.341, 7.952, 13.374], [4.71, 7.917, 14.271], [0.87, 3.528, 14.111], [1.594, 0.414, 21.545], [10.338, 8.519, 23.555], [6.859, 7.016, 19.898], [5.815, 7.176, 15.792], [3.341, 1.83, 22.028], [5.12, 0.414, 14.696], [3.024, 9.692, 15.912], [6.843, 0.461, 23.5], [10.227, 2.129, 12.651], [10.339, 7.079, 22.032], [5.994, 9.1, 16.782], [7.808, 10.404, 14.377], [8.469, 5.374, 19.013], [5.09, 8.194, 21.741], [8.865, 4.28, 17.441], [1.643, 0.372, 19.412], [9.494, 4.198, 14.839], [5.091, 9.667, 23.13], [8.602, 5.665, 21.546], [3.34, 0.461, 23.501], [8.587, 8.191, 21.744], [2.714, 3.01, 17.857], [3.179, 1.706, 19.885], [6.711, 4.524, 19.194], [6.837, 8.52, 23.558], [5.09, 2.945, 21.738], [6.842, 5.71, 23.5], [5.091, 4.416, 23.129], [1.694, 5.496, 19.472], [7.596, 7.792, 15.205], [10.343, 5.71, 23.505], [3.341, 5.712, 23.503], [3.341, 8.521, 23.556], [8.602, 0.414, 21.546], [1.593, 5.664, 21.546], [10.343, 0.459, 23.503], [10.361, 7.959, 17.778], [10.377, 1.198, 19.863], [8.591, 2.942, 21.743], [5.182, 6.997, 17.839], [-0.034, 9.206, 16.326], [8.925, 9.154, 18.732], [1.59, 8.192, 21.745], [1.752, 1.217, 17.592], [4.602, 10.552, 16.646], [3.339, 7.081, 22.03], [6.838, 7.081, 22.032], [1.591, 9.666, 23.131], [3.931, 9.893, 18.584], [4.524, 1.844, 17.555], [3.343, 6.932, 19.9], [5.095, 0.418, 21.545], [10.342, 3.269, 23.553], [8.591, 9.665, 23.13], [6.839, 3.271, 23.554], [1.593, 2.942, 21.741], [1.593, 4.415, 23.13], [8.434, 0.619, 19.336], [3.343, 3.27, 23.555], [8.585, 1.327, 17.547], [5.182, 5.654, 19.416], [6.84, 1.832, 22.03], [8.375, 6.883, 17.631], [0.052, 6.44, 16.271], [8.594, 4.416, 23.13], [7.038, 8.389, 18.422], [6.907, 1.851, 19.962], [8.673, 5.929, 15.448], [10.342, 1.829, 22.029], [5.092, 5.666, 21.544], [3.631, 4.512, 18.884], [0.566, 0.253, 12.454], [1.347, 5.589, 14.362], [0.125, 2.011, 15.42], [2.325, 0.223, 11.487], [3.089, 6.661, 15.702], [6.589, 10.028, 19.314], [10.325, 6.43, 19.615], [1.758, 0.34, 13.998], [10.237, 9.041, 12.984], [3.393, 9.781, 13.705], [1.186, 3.729, 18.949], [5.132, 0.983, 19.49], [0.554, 6.708, 12.771], [3.221, 8.076, 18.205], [1.078, 10.727, 15.89], [8.396, 8.69, 13.514], [8.779, 2.67, 16.109], [7.336, 9.317, 11.9], [4.722, 9.372, 11.86], [6.707, 5.462, 15.67], [1.389, 8.964, 18.794]]}, "run_times": ["melt and quench of 2 cells with the learned potential PET-MAD, 64 runs (165 atoms): 1,986 to 4,777 s each on 4 vCPUs (AMD EPYC, Intel Xeon).", "r²SCAN relaxation, 128 runs (165 atoms): 116 to 967 s each on 16 vCPUs (AMD EPYC, Intel Xeon).", "HSE06 single point, 4 runs (165 atoms): 430 to 681 s each on 16 vCPUs (AMD EPYC)."]}